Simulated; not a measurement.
{"formula": "Sr2MnMoN4", "space_group": "Pmmn", "property": "altermagnetism and spin splitting", "method": {"name": "r²SCAN", "program": "dft", "known_error": "Its classing of a given order agreed with a second analysis for all 137 antiferromagnets in our tests, so it is as sure as the calculated order and structure."}, "notes": ["These values belong to the calculated collinear order, which may well not be the real one, and another order would have others.", "The remaining notes are on the crystal's structure and ground state.", "r²SCAN can choose the wrong magnetic order, or give one to a crystal that really has none."], "caution": "The crystal's structure or ground state is in some doubt; see the notes after the results.", "values": {"is_altermagnet": false, "largest_spin_moment_within_a_sphere_μB": 3.62}, "structure": {"origin_choice": 2, "cell": {"a": 5.84, "b": 7.104, "c": 6.126}, "sites": [["Sr", "4e", 0.25, 0.0012, 0.2422], ["Mn", "2a", 0.25, 0.25, 0.7791], ["Mo", "2b", 0.25, 0.75, 0.8034], ["N", "4e", 0.25, 0.52, 0.6521], ["N", "4f", 0.5017, 0.25, 0.0083]], "relaxed_in": "r²SCAN", "starting_structure": "a calculated one from the Alexandria database"}, "ground_state": {"method": "r²SCAN", "program": "dft", "energy_above_hull_meV_per_atom": 20, "magnetic_order": "antiferromagnetic"}, "notes_on_the_results": {"notes": ["In the calculated order, spins are opposed in all of the Mn–Mn pairs at 5.34 Å and in all at 5.73 Å. The real crystal's pattern can be another.", "It isn't an altermagnet, since an inversion takes one spin's atoms to the other's, which makes the two spins' bands the same at every k-point. None of the orders that were searched is one.", "The remaining notes are on the crystal's structure and ground state.", "In rougher runs, whose k-points may differ, another magnetic order lies only 2.6 meV per Mn above the one that is given, and has a gap in r²SCAN that is about 0.4 eV wider.", "Without a U, the gap in r²SCAN of a compound with moments on an open d shell can be several times too narrow."]}}